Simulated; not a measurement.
{"formula": "MgCdZn2Te4", "space_group": "I-42m", "property": "Seebeck coefficient against doping and temperature", "of": {"carriers": "electrons"}, "method": {"name": "Boltzmann equation at a constant relaxation time, on HSE06's bands with spin–orbit coupling, as our own script fitted them to its levels and r²SCAN's", "program": "The DFT code and BoltzTraP2 26.3.1"}, "notes": ["BoltzTraP2 interpolated the bands from 126 k-points that symmetry leaves distinct, and misses further points near the edges by about 1 meV.", "Each mass is that of one parabolic band with as many electrons and the same conductivity or Seebeck coefficient.", "The values without an axis are for grains of all orientations side by side.", "While one sign of carrier conducts, the coefficient depends on how the relaxation time changes with energy, and not on its length. The second set of values has scattering in proportion to the density of states, which in doped crystals missed measurements by more, nearly always falling short, and sometimes had the wrong sign.", "Doping only moves the Fermi level in the static crystal's bands, which is crude at 10²¹ per cm³. Phonon drag and polarons are left out, and whether the crystal can be so doped or so heated isn't calculated.", "The remaining notes are on the crystal's structure and ground state.", "The gap in r²SCAN+rVV10 is typically 20 to 30% too narrow, by our tests.", "With spin–orbit coupling a gap in r²SCAN+rVV10 is usually too narrow, so it needn't be nearer the real one than the gap without."], "caution": "Some of these results are doubtful; see the notes after them.", "structure": {"cell": {"a": 6.249, "c": 12.684}, "sites": [["Mg", "2a", 0, 0, 0], ["Cd", "2b", 0, 0, 0.5], ["Zn", "4d", 0, 0.5, 0.25], ["Te", "8i", 0.2469, 0.2469, 0.134]], "relaxed_in": "r²SCAN+rVV10", "starting_structure": "a calculated one from the Alexandria database"}, "values": {"net_doping_per_cm3": [1e+18, 1e+19, 1e+20, 1e+21], "seebeck_coefficient_microvolt_per_K": {"300 K": [-242, -87, -41, null], "600 K": [-333, -155, -79, null], "900 K": [-400, -217, -118, null]}, "seebeck_coefficient_with_scattering_by_density_of_states_microvolt_per_K": {"300 K": [-192, -52, 20, null], "600 K": [-276, -101, 13, null], "900 K": [-327, -140, -3, null]}, "seebeck_coefficient_by_axis_microvolt_per_K": {"a": {"300 K": [-242, -87, -42, null], "600 K": [-334, -155, -81, null], "900 K": [-402, -218, -121, null]}, "c": {"300 K": [-242, -87, -38, null], "600 K": [-333, -154, -74, null], "900 K": [-398, -214, -110, null]}}, "conductivity_over_relaxation_time_1e18_per_ohm_m_s": {"300 K": [0.19, 1.8, 13, null], "600 K": [0.18, 1.7, 12, null], "900 K": [0.16, 1.6, 12, null]}, "conductivity_over_relaxation_time_by_axis_1e18_per_ohm_m_s": {"a": {"300 K": [0.2, 1.8, 13, null], "600 K": [0.18, 1.7, 13, null], "900 K": [0.17, 1.6, 12, null]}, "c": {"300 K": [0.19, 1.7, 12, null], "600 K": [0.17, 1.6, 12, null], "900 K": [0.16, 1.5, 11, null]}}, "fermi_level_above_the_conduction_band_bottom_eV": {"300 K": [0.0, 0.11, 0.42, null], "600 K": [-0.07, 0.09, 0.39, null], "900 K": [-0.16, 0.05, 0.36, null]}, "conductivity_mass_in_electron_masses": {"300 K": [0.15, 0.16, 0.22, null], "600 K": [0.16, 0.17, 0.23, null], "900 K": [0.17, 0.18, 0.24, null]}, "seebeck_mass_in_electron_masses": {"300 K": [0.14, 0.14, 0.29, null], "600 K": [0.14, 0.15, 0.29, null], "900 K": [0.16, 0.17, 0.32, null]}, "highest_power_factor_over_relaxation_time_1e10_W_per_m_K2_s": {"300 K": 3.0, "600 K": 11, "900 K": 24}, "doping_at_that_power_factor_per_cm3": {"300 K": 2e+20, "600 K": 2e+20, "900 K": 2e+20}, "seebeck_coefficient_at_that_power_factor_microvolt_per_K": {"300 K": -39, "600 K": -73, "900 K": -102}, "with_a_coefficient_of_at_least_100_microvolt_per_K": {"highest_power_factor_over_relaxation_time_1e10_W_per_m_K2_s": {"300 K": 1.5, "600 K": 4.2}, "doping_at_that_power_factor_per_cm3": {"300 K": 5e+18, "600 K": 3e+19}, "seebeck_coefficient_at_that_power_factor_microvolt_per_K": {"300 K": -130, "600 K": -100}}, "gap_of_these_bands_eV": 1.96}, "ground_state": {"method": "r²SCAN+rVV10", "program": "dft", "energy_above_hull_meV_per_atom": 17, "magnetic_order": "none"}, "notes_on_the_results": {"notes": ["The bands are r²SCAN's, corrected by a fit to HSE06's own levels at 35 k-points. Near the edges the fit misses a point that is left out of it by about 1 meV, on average.", "The bands have a gap of 1.96 eV, against a gap of 1.59 eV in r²SCAN with spin–orbit coupling.", "Within 0.3 eV of their bottom, the conduction bands have minima at Γ (one valley).", "A null Seebeck coefficient at one doping is where the Fermi level would lie over 0.5 eV beyond the gap, which wasn't calculated.", "The highest power factor is sought among the dopings of 10¹⁷ to 10²¹ per cm³ that give the coefficient the carriers' own sign, and leave the Fermi level within 0.5 eV of the gap. At 300, 600 and 900 K it is still rising at one of those limits. At 300 and 600 K its coefficient is under 100 μV/K in size, so the carriers' own conduction of heat would leave a poor thermoelectric."], "on_the_method": {"known_error": "In our only tests with gaps over 1 eV in r²SCAN, on three oxides and TiCoSb, whose gaps reach 2.2 eV, it fell short of all 14 measured coefficients, typically by a third."}}, "run_times": {"this_property": ["r²SCAN single point, 2 runs (8 atoms): 4 s (36 k-points) and 11 s (147 k-points) on 4 vCPUs.", "r²SCAN single point with band energies, 2 runs (8 atoms, 36 k-points): 6 s (bands at 17 k-points) and 15 s (bands at 39 k-points) on 4 vCPUs (AMD EPYC).", "r²SCAN+SOC single point with band energies, 4 runs (8 atoms, 36 k-points): from 17 s (bands at 20 k-points) to 42 s (bands at 84 k-points) on 16 vCPUs (AMD EPYC), summing to 1.7 min.", "r²SCAN+SOC single point with band energies (8 atoms, 36 k-points, bands at 5 k-points): 26 s on 4 vCPUs (AMD EPYC).", "Gaussian-process model of a hybrid's correction to the bands, 3 runs: 1 s each on 4 vCPUs (AMD EPYC), summing to 3 s.", "HSE06+SOC single point with band energies, 2 runs (8 atoms, 16 k-points, light settings): 4.2 min (bands at 18 k-points) and 7.8 min (bands at 12 k-points) on 16 vCPUs.", "BoltzTraP2, band interpolation and Boltzmann transport (8 atoms, 12 bands, 126 irreducible k-points): 8 s on 4 vCPUs (AMD EPYC).", "BoltzTraP2, band interpolation and search for valleys (8 atoms, 12 bands, 126 irreducible k-points): 5 s on 4 vCPUs (AMD EPYC).", "Together these used 3.7 vCPU-hours."]}}